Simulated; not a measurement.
{"property": "core-level binding energies and their shifts (XPS)", "surface": "bare Ag(111)", "species": "What this step leaves on the surface.", "step": "Dissociative adsorption, on bare Ag(111): MoO₂Cl₂ dissociates at its bond to Cl", "equation": "MoO₂Cl₂ → MoO₂Cl* + Cl*", "notation": "A star marks what is bound to the surface.", "molecules": ["MoO₂Cl₂, dichlorodioxomolybdenum"], "structure_from": "r²SCAN+rVV10 in our DFT code relaxed it, after a search with a learned potential. In that functional the step's energy is -0.98 eV, where a negative one is downhill. That doesn't show that the step occurs, and the product may have lower forms.", "series": ["Core levels after a step on several surfaces: MoO₂Cl₂ dissociates at its bond to Cl, changing the surface", "Core levels after a step on bare Ag(111): a precursor of Mo dissociates at its bond to Cl, changing the rest of the precursor"], "slab": "The slab was cut from the bulk crystal, with 4 atomic layers. The lowest 2 are held at the bulk's places. Here its cell has 64 Ag, Mo, 2 O and 2 Cl in all, on 1.15 nm², which makes 0.87 of the added species per nm².", "definition": "A binding energy is the energy that takes one electron out of that atom's core shell, with the other electrons relaxed and the nuclei held, as in the main line of an X-ray photoelectron spectrum (XPS). It counts from the Fermi level. For a shift from a gas, the clean face's work function is added. A shift is this line less the other, so that a positive one is a higher binding energy. Its initial-state part is the change in the depth of the shell's Kohn–Sham level without a hole, and its final-state part is the rest, which is negative where the hole is better screened. Satellites, multiplets and vibrations are left out.", "method": "Plane-wave PAW DFT in VASP 6.6.1, in r²SCAN, RPBE and PBEsol, all on that one structure, with a cutoff of 450 eV, real-space projectors, Gaussian smearing of 0.15 eV, a shifted 4×4 mesh, and the Coulomb kernel cut off across the vacuum. The PAW files are Ag, Mo_sv, O and Cl_GW. Each energy is the difference of two self-consistent total energies, with and without the hole (ΔSCF). The hole is spherical and has no spin, and the rest of the core is frozen. The runs have no spin. The electron goes to the Fermi level. Our own classical correction, for a charge and its mirror image with the calculated dipole, takes out the repulsion of the hole's periodic images. Charges are Bader's, from critic2, and count the hole's own. They're only a rough guide to a shift, since a hole makes its atom's basin swell, and the border between two atoms of one element moves easily. So a species' gain of Bader electrons overstates what the hole draws from the slab, most of all where its atom is bonded to the surface. A bond here is a distance within about 0.4 Å of the sum of two covalent radii.", "scale": "The calculation gives only differences, so each functional is made to match one measured line of each element, which no shift depends on: Mo 3d5/2 at 227.9 eV from the Fermi level in molybdenum (as given by the X-Ray Data Booklet); Cl 2p3/2 at 207.39 eV in HCl gas (as given by Beach, 1985); O 1s at 539.9 eV in H2O gas (as given by Ozaki et al., 2016); Ag 3d5/2 at 368.3 eV from the Fermi level in silver (as given by the X-Ray Data Booklet).", "known_errors": "Our lab check was on faces of metals, clean and with atoms or small molecules. r²SCAN missed 19 measured shifts of the substrate's own top atoms by 0.07 eV on average, or 20% of their mean size (RPBE by 0.06 eV and PBEsol by 0.06 eV), and by 0.1 at most, and had the right sign in 15 of the 15 of 0.2 eV or more. It missed 34 binding energies by 0.20 eV on average, or 0.05% (RPBE by 0.26 eV and PBEsol by 0.27 eV), and by 0.7 at most. In a change of those from one species or surface to another it missed by 0.29 eV, or 23% of the changes' mean size. That met our own marks. It had no case like this one, with such a species on this sort of substrate, so these values' errors may be larger. A transition metal's own line in a compound is less sure: r²SCAN missed 6 measured shifts of Ti, Cr, Fe and Co between gases by 0.45 eV on average, or 18% (HSE06 by 0.30 eV). The scale of Mo is set in a metallic crystal, and carries over to other materials less well. On such scales r²SCAN's binding energies of gases were off from measurements by -0.1 to +0.1 eV for Sn, -1.2 to -0.3 eV for Ti, -1.1 to -0.3 eV for Cr, +0.3 to +0.4 eV for Fe and +0.2 to +0.9 eV for Co (at most 0.3%), and no other element was tested. A distance between such a line and another element's has that error too, and shifts between like compounds should be surer. On the molecules by which we chose the PAW files, r²SCAN's shifts differed on average from those of all-electron PySCF, whose whole core relaxes, by 0.17 eV for Mo (3%; 4 molecules; 0.04 eV in the final-state part alone), 0.09 eV for Cl (3%; 7 molecules; 0.03 eV in the final-state part alone), 0.03 eV for O (2%; 8 molecules; 0.05 eV in the final-state part alone) and 0.03 eV for Ag (5%; 3 molecules; 0.08 eV in the final-state part alone). In tests on Al, Cu or Ru, a line moved by 0.02 eV on average and 0.07 at most with the holes twice as far apart, at the same coverage (6 holes, in PBEsol); by 0.01 eV on average and 0.02 at most with a finer k-mesh (6 holes, in PBEsol); by 0.04 eV on average and 0.14 at most with a cutoff of 600 eV and exact projectors (6 holes, in r²SCAN). At the top of a tall species the holes' distance moved one by 0.11 eV. No thicker slab of a metal was tested. No shift of a surface species from a free molecule was checked against measurements, and such a one also has the error of the face's vacuum level. The lines are for this coverage, and include the field of the species in the other cells. In three PBEsol tests outside metals, a quarter of the coverage moved a line by 0.14 to 0.37 eV, or 14 to 27% of the species' change to the vacuum level. A line also depends on its structure: bonds 0.02 Å shorter moved one molecule's Hf 4f by 0.22 eV.", "substrate": {"about": "Its own lines are of a hole in a supercell of 64 atoms of the bulk crystal, at the slab's calculated lattice. The scales' crystals have lattices of their own, so even a pure metal's line can differ a little from the one that sets its scale.", "binding_energy_eV": {"Ag 3d5/2": {"r²SCAN": 368.31, "RPBE": 368.31, "PBEsol": 368.31}}, "clean_face's_work_function_eV": {"r²SCAN": 4.43, "RPBE": 4.24, "PBEsol": 4.59}, "work_function_with_the_species_in_r²SCAN_eV": 5.15}, "lines": [{"line": "Mo 3d5/2", "atom": "Mo1", "which_is": "Mo in ClMoO2, bonded to 2 O and Cl, and to Ag of the surface", "atoms_like_it_with_itself": 1, "bond_lengths_ang": {"O": [1.71, 1.71], "Cl": [2.25], "surface Ag": [2.74]}, "height_over_the_clean_face's_outermost_heavy_atom_ang": 2.4, "binding_energy_eV": {"r²SCAN": 229.67, "RPBE": 229.52, "PBEsol": 229.5}, "shifts": [{"from": "free MoO2Cl2's Mo bonded to 2 O and 2 Cl", "eV": {"r²SCAN": -5.51, "RPBE": -5.39, "PBEsol": -5.04}, "initial-state_part_in_r²SCAN_eV": -1.58, "final-state_part_in_r²SCAN_eV": -3.93}], "in_r²SCAN": {"bader_charge_without_and_with_the_hole_e": [2.0, 1.56], "species'_gain_of_bader_electrons_with_the_hole": 1.18, "correction_for_the_hole's_images_already_included_eV": 0.0}}, {"line": "Cl 2p3/2", "atom": "Cl2", "which_is": "Cl, bonded to 3 Ag of the surface", "atoms_like_it_with_itself": 1, "bond_lengths_ang": {"surface Ag": [2.61, 2.62, 2.64]}, "height_over_the_clean_face's_outermost_heavy_atom_ang": 2.0, "binding_energy_eV": {"r²SCAN": 197.64, "RPBE": 197.68, "PBEsol": 197.68}, "shifts": [{"from": "free MoO2Cl2's Cl bonded to Mo", "eV": {"r²SCAN": -4.47, "RPBE": -4.5, "PBEsol": -4.29}, "initial-state_part_in_r²SCAN_eV": -1.64, "final-state_part_in_r²SCAN_eV": -2.83}], "in_r²SCAN": {"bader_charge_without_and_with_the_hole_e": [-0.55, -0.01], "species'_gain_of_bader_electrons_with_the_hole": 0.54, "correction_for_the_hole's_images_already_included_eV": -0.01}}, {"line": "O 1s", "atom": "O3", "which_is": "O in ClMoO2, bonded to Mo, and to Ag of the surface", "atoms_like_it_with_itself": 1, "bond_lengths_ang": {"Mo": [1.71], "surface Ag": [2.48]}, "height_over_the_clean_face's_outermost_heavy_atom_ang": 2.5, "binding_energy_eV": {"r²SCAN": 529.99, "RPBE": 530.01, "PBEsol": 530.16}, "shifts": [{"from": "free MoO2Cl2's O bonded to Mo", "eV": {"r²SCAN": -3.97, "RPBE": -3.99, "PBEsol": -3.71}, "initial-state_part_in_r²SCAN_eV": -0.85, "final-state_part_in_r²SCAN_eV": -3.12}], "in_r²SCAN": {"bader_charge_without_and_with_the_hole_e": [-0.85, -0.63], "species'_gain_of_bader_electrons_with_the_hole": 0.89, "correction_for_the_hole's_images_already_included_eV": 0.0}}, {"line": "Cl 2p3/2", "atom": "Cl4", "which_is": "Cl in ClMoO2, bonded to Mo", "atoms_like_it_with_itself": 1, "bond_lengths_ang": {"Mo": [2.25]}, "height_over_the_clean_face's_outermost_heavy_atom_ang": 3.7, "binding_energy_eV": {"r²SCAN": 198.54, "RPBE": 198.59, "PBEsol": 198.58}, "shifts": [{"from": "free MoO2Cl2's Cl bonded to Mo", "eV": {"r²SCAN": -3.57, "RPBE": -3.59, "PBEsol": -3.4}, "initial-state_part_in_r²SCAN_eV": -1.02, "final-state_part_in_r²SCAN_eV": -2.55}], "in_r²SCAN": {"bader_charge_without_and_with_the_hole_e": [-0.51, 0.03], "species'_gain_of_bader_electrons_with_the_hole": 0.81, "correction_for_the_hole's_images_already_included_eV": -0.04}}, {"line": "O 1s", "atom": "O5", "which_is": "O in ClMoO2, bonded to Mo", "atoms_like_it_with_itself": 1, "bond_lengths_ang": {"Mo": [1.71]}, "height_over_the_clean_face's_outermost_heavy_atom_ang": 2.6, "binding_energy_eV": {"r²SCAN": 529.97, "RPBE": 529.99, "PBEsol": 530.13}, "shifts": [{"from": "free MoO2Cl2's O bonded to Mo", "eV": {"r²SCAN": -3.99, "RPBE": -4.02, "PBEsol": -3.74}, "initial-state_part_in_r²SCAN_eV": -0.92, "final-state_part_in_r²SCAN_eV": -3.07}], "in_r²SCAN": {"bader_charge_without_and_with_the_hole_e": [-0.84, -0.62], "species'_gain_of_bader_electrons_with_the_hole": 0.9, "correction_for_the_hole's_images_already_included_eV": 0.0}}, {"line": "Ag 3d5/2", "atom": "Ag6", "which_is": "surface Ag bonded to 9 Ag, and to Mo of the species", "atoms_like_it_with_itself": 1, "bond_lengths_ang": {"Ag": "2.83 to 2.94", "species Mo": [2.74]}, "height_over_the_clean_face's_outermost_heavy_atom_ang": -0.1, "binding_energy_eV": {"r²SCAN": 368.36, "RPBE": 368.37, "PBEsol": 368.37}, "shifts": [{"from": "the substrate's own line", "eV": {"r²SCAN": 0.04, "RPBE": 0.06, "PBEsol": 0.05}, "initial-state_part_in_r²SCAN_eV": 0.19, "final-state_part_in_r²SCAN_eV": -0.15}], "in_r²SCAN": {"bader_charge_without_and_with_the_hole_e": [-0.15, 0.25], "correction_for_the_hole's_images_already_included_eV": 0.0}}, {"line": "Ag 3d5/2", "atom": "Ag7", "which_is": "surface Ag bonded to 9 Ag, and to Cl of the species", "atoms_like_it_with_itself": 3, "bond_lengths_ang": {"Ag": "2.84 to 3.02", "species Cl": [2.64]}, "height_over_the_clean_face's_outermost_heavy_atom_ang": 0.0, "binding_energy_eV": {"r²SCAN": 368.07, "RPBE": 368.09, "PBEsol": 368.08}, "shifts": [{"from": "the substrate's own line", "eV": {"r²SCAN": -0.24, "RPBE": -0.23, "PBEsol": -0.23}, "initial-state_part_in_r²SCAN_eV": -0.38, "final-state_part_in_r²SCAN_eV": 0.14}], "in_r²SCAN": {"bader_charge_without_and_with_the_hole_e": [0.13, 0.56], "range_of_the_like_atoms'_initial-state_shifts_from_this_one_eV": [-0.01, 0.05], "correction_for_the_hole's_images_already_included_eV": 0.0}}, {"line": "Ag 3d5/2", "atom": "Ag8", "which_is": "surface Ag bonded to 9 Ag, and to O of the species", "atoms_like_it_with_itself": 1, "bond_lengths_ang": {"Ag": "2.85 to 2.92", "species O": [2.48]}, "height_over_the_clean_face's_outermost_heavy_atom_ang": 0.0, "binding_energy_eV": {"r²SCAN": 368.18, "RPBE": 368.19, "PBEsol": 368.2}, "shifts": [{"from": "the substrate's own line", "eV": {"r²SCAN": -0.14, "RPBE": -0.12, "PBEsol": -0.12}, "initial-state_part_in_r²SCAN_eV": -0.16, "final-state_part_in_r²SCAN_eV": 0.02}], "in_r²SCAN": {"bader_charge_without_and_with_the_hole_e": [0.08, 0.51], "correction_for_the_hole's_images_already_included_eV": 0.0}}], "agreement_of_the_functionals": {"shifts_whose_sign_they_agree_on": 7, "shifts_whose_sign_they_disagree_on": 0, "other_shifts_within_0.1_eV_of_zero_in_one_or_more": 1, "their_mean_span": "0.18 eV, or 7% of the shifts' mean size"}, "clean_face's_top_atoms'_binding_energies_in_r²SCAN_eV": ["Ag bonded to 9 Ag, 0.0 Å deep: 368.14", "Ag bonded to 12 Ag, 2.3 Å deep: 368.39"], "structure": {"about": "In Å, with z along the outward normal. The atoms with lines are numbered, and the rest of the species and the slab's nearest atoms follow.", "cell_ang": [[11.53, 0.0, 0.0], [-5.765, 9.985, 0.0], [0.0, 0.0, 21.0]], "atoms": ["Mo1 0.00 0.00 0.00", "Cl2 2.99 2.94 -0.39", "O3 -1.30 -1.11 0.12", "Cl4 -0.27 1.79 1.34", "O5 1.49 -0.81 0.17", "Ag6 0.01 1.27 -2.43", "Ag7 1.44 3.79 -2.35", "Ag8 -1.41 -1.25 -2.36", "Ag 1.51 -1.25 -2.35", "Ag 4.46 3.80 -2.37", "Ag 2.95 1.21 -2.36", "Ag -1.38 2.10 -4.75", "Ag 0.08 4.58 -4.71", "Ag -1.40 3.76 -2.38", "Ag 0.05 6.27 -2.38", "Ag 0.06 -0.41 -4.74", "Ag 1.50 2.10 -4.72", "Ag -2.84 -3.71 -2.41", "Ag -2.84 1.28 -2.37", "Ag -1.38 -2.89 -4.72", "Ag -4.28 -1.23 -2.39", "Ag -2.81 -0.40 -4.72", "Ag 0.08 -3.72 -2.40", "Ag 2.94 4.58 -4.72"]}, "run_times": ["the ground state of a slab in VASP, in PBEsol and then RPBE and then r²SCAN (69 atoms): 2,198 s on 16 vCPUs (AMD EPYC).", "a core hole of a slab in VASP, in PBEsol and then RPBE and then r²SCAN, 8 runs (69 atoms): 1,251 to 4,511 s each on 16 vCPUs (AMD EPYC, Intel Xeon)."]}